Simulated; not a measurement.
{"series": "Nb through openings in monolayer 1H-WSe₂", "what_changes": "the opening", "about": "These values are gathered from the members' own records, and the series may have further members that aren't given here. A pair of members is compared in the methods that have both. The methods disagree on it if two put it in opposite orders, each by more than any stated margin, and it's otherwise too close to tell if one is within that margin. Signs are counted likewise. A percentage is null where the mean size is within the margin. Agreement between methods doesn't show that they're right.", "quantities": [{"quantity": "the barrier for one neutral atom to pass through, from where it lands on the upper face (0 where it falls into the opening; a low one can hide a deep trap, as it leaves out the energy to get away), in eV", "methods_and_checks": ["Plane-wave PAW DFT in our DFT code, on a neutral, free-standing sheet. r²SCAN+rVV10 (in TaS₂ and NbS₂, rev-vdW-DF2) relaxed the minima and paths, which the learned potential PET-MAD-S 1.6 proposed, and the other functionals are single points at its structures. The barriers are unchecked, as we found no measured one for a metal's passage through a known opening. Against related measurements, mostly on supported sheets or bulk crystals, r²SCAN+rVV10 missed two of our marks. Taking a top under the free atom's energy plus 0.3 eV as passable, it gave 4 of 5 reported outcomes (3 of them inferred with DFT's help), but not the only one that was blocked, Au at bilayer silica. For K on graphene it gave a binding 46% (0.46 eV) stronger, and a height just over 7% lower, than those on graphite, against marks of 25% and 7%. It met our marks on 6 bond lengths in graphene's holes (1.2% off on average; 4 are EXAFS fits of N-doped carbon powders) and on adatoms' sites and magnetism (5 of 6 right, but not Co's site). The search can miss a lower path or minimum. A second one, with other random starts and twice the effort, moved 5 of 58 random cases' barriers by over 0.1 eV: one down by 0.4 eV (53%), and four up by 8 to 14%. Another learned potential led DFT to a barrier over 0.1 eV lower in 2 of 27 (by 4 to 5%), and to such a deeper minimum in 1 of 28 (by 7% of its binding). Cells about twice as large moved 10 barriers by 0.05 eV on average (1.5% of their mean, but 45% of the smallest), and their binding energies by up to 7%, though the cases that depend most on the k-mesh weren't among them. In 4 cases VASP, on the same structures, differed by up to 0.02 eV in the barrier (at most 8%) and up to 0.13 eV in the binding energy (29% of that one)."], "members": [{"member": "O in place of one Se of the upper face", "note": "A trap lies on the path, out of which the atom has to climb about 3.4 eV in r²SCAN+rVV10, more than the barrier from above. On the way from below the atom meets a trap, out of which it has to climb about 2.4 eV in r²SCAN+rVV10, more than the barrier from that side. The highest hop stays outside the sheet, on one face, so the crossing itself is easier than the barrier. In r²SCAN+rVV10 the cell's moment is 3 μB at the upper landing and 1 at the top, so the barrier assumes that the spin changes freely on the way.", "r²SCAN+rVV10": 1.1, "HSE06+rVV10": 1.2, "rev-vdW-DF2": 0.78, "RPBE": 0.72}, {"member": "no defect", "note": "A trap lies on the path, out of which the atom has to climb about 2.9 eV in r²SCAN+rVV10, more than the barrier from above. In r²SCAN+rVV10 the cell's moment is 5 μB at the upper landing and 1 at the top, so the barrier assumes that the spin changes freely on the way.", "r²SCAN+rVV10": 0.86, "HSE06+rVV10": 0.89, "rev-vdW-DF2": 0.52, "RPBE": 0.75}, {"member": "one Se vacancy in the upper face", "note": "On the way from below the atom meets a trap, out of which it has to climb about 2.0 eV in r²SCAN+rVV10, more than the barrier from that side. In r²SCAN+rVV10 the cell's moment is 1 μB at the upper landing and 3 at the top, so the barrier assumes that the spin changes freely on the way. The top is a crossing of two electronic states, and not a smooth saddle. Other functionals would put that crossing elsewhere, so their single points there are probably too low.", "r²SCAN+rVV10": 4.03, "HSE06+rVV10": 4.11, "rev-vdW-DF2": 3.95, "RPBE": 3.76}, {"member": "one W vacancy", "note": "A trap lies on the path, out of which the atom has to climb about 7.9 eV in r²SCAN+rVV10, more than the barrier from above. On the way from below the atom meets a trap, out of which it has to climb about 7.9 eV in r²SCAN+rVV10, more than the barrier from that side. A negative barrier means that those single points put the top's structure under the landing's, so that they show no barrier at that structure. In r²SCAN+rVV10 the opening holds the atom 11.5 eV more tightly than the perfect sheet does, so getting away costs more than passing.", "r²SCAN+rVV10": 0.01, "HSE06+rVV10": -0.04, "rev-vdW-DF2": -0.02, "RPBE": 0.01}, {"member": "two Se vacancies, one in each face and as close as they can be", "note": "In r²SCAN+rVV10 the opening holds the atom 3.3 eV more tightly than the perfect sheet does, so getting away costs more than passing.", "r²SCAN+rVV10": 2.12, "HSE06+rVV10": 1.97, "rev-vdW-DF2": 2.18, "RPBE": 2.37}, {"member": "two neighbouring Se vacancies in the upper face", "note": "On the way from below the atom meets a trap, out of which it has to climb about 1.8 eV in r²SCAN+rVV10, more than the barrier from that side. A negative barrier means that those single points put the top's structure under the landing's, so that they show no barrier at that structure. In r²SCAN+rVV10 the opening holds the atom 4.2 eV more tightly than the perfect sheet does, so getting away costs more than passing. The top is a crossing of two electronic states, and not a smooth saddle. Other functionals would put that crossing elsewhere, so their single points there are probably too low.", "r²SCAN+rVV10": 3.89, "HSE06+rVV10": 4.01, "rev-vdW-DF2": 3.77, "RPBE": 3.69}, {"member": "a vacancy of one W and three of its Se neighbours (cut from the upper face)", "note": "From above the atom relaxes as far as it does from below, so no barrier was found on the way in. What holds it back is the depth of its minimum. In r²SCAN+rVV10 the opening holds the atom 6.6 eV more tightly than the perfect sheet does, so getting away costs more than passing.", "r²SCAN+rVV10": 0.0}, {"member": "two neighbouring empty Se columns", "note": "In r²SCAN+rVV10 the opening holds the atom 4.4 eV more tightly than the perfect sheet does, so getting away costs more than passing.", "r²SCAN+rVV10": 1.34, "HSE06+rVV10": 1.35, "rev-vdW-DF2": 1.27, "RPBE": 1.41}]}, {"quantity": "the atom's binding energy in the deepest minimum that was found at the opening with the sheet's atoms in their places, from the free atom (positive where it binds), in eV", "methods_and_checks": ["Plane-wave PAW DFT in our DFT code, on a neutral, free-standing sheet. r²SCAN+rVV10 (in TaS₂ and NbS₂, rev-vdW-DF2) relaxed the minima and paths, which the learned potential PET-MAD-S 1.6 proposed, and the other functionals are single points at its structures. The barriers are unchecked, as we found no measured one for a metal's passage through a known opening. Against related measurements, mostly on supported sheets or bulk crystals, r²SCAN+rVV10 missed two of our marks. Taking a top under the free atom's energy plus 0.3 eV as passable, it gave 4 of 5 reported outcomes (3 of them inferred with DFT's help), but not the only one that was blocked, Au at bilayer silica. For K on graphene it gave a binding 46% (0.46 eV) stronger, and a height just over 7% lower, than those on graphite, against marks of 25% and 7%. It met our marks on 6 bond lengths in graphene's holes (1.2% off on average; 4 are EXAFS fits of N-doped carbon powders) and on adatoms' sites and magnetism (5 of 6 right, but not Co's site). The search can miss a lower path or minimum. A second one, with other random starts and twice the effort, moved 5 of 58 random cases' barriers by over 0.1 eV: one down by 0.4 eV (53%), and four up by 8 to 14%. Another learned potential led DFT to a barrier over 0.1 eV lower in 2 of 27 (by 4 to 5%), and to such a deeper minimum in 1 of 28 (by 7% of its binding). Cells about twice as large moved 10 barriers by 0.05 eV on average (1.5% of their mean, but 45% of the smallest), and their binding energies by up to 7%, though the cases that depend most on the k-mesh weren't among them. In 4 cases VASP, on the same structures, differed by up to 0.02 eV in the barrier (at most 8%) and up to 0.13 eV in the binding energy (29% of that one)."], "members": [{"member": "O in place of one Se of the upper face", "note": "In r²SCAN+rVV10 a minimum with an atom of the sheet out of its place lies 1.45 eV deeper. In its deepest minimum the guest has taken the site of one W, which it has pushed 1.9 Å away. That minimum still counts, as that atom keeps at least half of its bonds.", "r²SCAN+rVV10": 2.99, "HSE06+rVV10": 3.12, "rev-vdW-DF2": 3.53, "RPBE": 2.46}, {"member": "no defect", "note": "In r²SCAN+rVV10 a minimum with an atom of the sheet out of its place lies 1.54 eV deeper. In its deepest minimum the guest has opened a bond of the sheet, and pushed one W 1.6 Å from its site. That minimum still counts, as each atom keeps at least half of its bonds.", "r²SCAN+rVV10": 2.14, "HSE06+rVV10": 2.61, "rev-vdW-DF2": 2.53, "RPBE": 1.23}, {"member": "one Se vacancy in the upper face", "note": "The top is a crossing of two electronic states, and not a smooth saddle. Other functionals would put that crossing elsewhere, so their single points there are probably too low.", "r²SCAN+rVV10": 5.35, "HSE06+rVV10": 5.57, "rev-vdW-DF2": 5.71, "RPBE": 4.66}, {"member": "one W vacancy", "r²SCAN+rVV10": 13.21, "HSE06+rVV10": 13.9, "rev-vdW-DF2": 13.33, "RPBE": 12.22}, {"member": "two Se vacancies, one in each face and as close as they can be", "r²SCAN+rVV10": 5.0, "HSE06+rVV10": 5.26, "rev-vdW-DF2": 5.44, "RPBE": 4.37}, {"member": "two neighbouring Se vacancies in the upper face", "note": "The top is a crossing of two electronic states, and not a smooth saddle. Other functionals would put that crossing elsewhere, so their single points there are probably too low.", "r²SCAN+rVV10": 5.95, "HSE06+rVV10": 6.11, "rev-vdW-DF2": 6.37, "RPBE": 5.31}, {"member": "a vacancy of one W and three of its Se neighbours (cut from the upper face)", "r²SCAN+rVV10": 8.26, "HSE06+rVV10": 8.42, "rev-vdW-DF2": 8.79, "RPBE": 7.94}, {"member": "two neighbouring empty Se columns", "r²SCAN+rVV10": 6.13, "HSE06+rVV10": 6.41, "rev-vdW-DF2": 6.46, "RPBE": 5.36}]}]}